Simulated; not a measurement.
{"formula": "InGaTe", "space_group": "P3m1", "property": "relaxed structure and formation energy", "method": {"name": "r²SCAN+rVV10", "program": "dft", "known_error": "On compounds with a large volume per atom in our tests, it missed measured formation enthalpies by 0.06 eV per atom and volumes by 1.7% on average. Its competing phases and elements may have used any of our builds. Put on one zero, their energies agreed within 0.13 meV per atom in nine of ten, but about one magnetic run in fifty ended in another state."}, "notes": ["A learned potential took the relaxation's first steps, and DFT finished it. No distortion of lower symmetry was looked for, except any that an order of spins or orbitals brings, so the crystal may be unstable against one.", "The values with spin–orbit coupling rest on a further run, with no atom moved. All the others leave it out.", "The hull is built from a list of measured and predicted phases of these elements, in the same method. Most of those were relaxed by a learned potential and then loosely by DFT, which in a few left the potential's cell as it was.", "The states at the Fermi level are averaged over about 0.1 eV.", "The formation energy is relative to fcc In, α-Ga and trigonal Te.", "Our list of phases has no other structure of this formula, so none was compared."], "structure": {"cell": {"a": 4.194, "c": 5.274}, "sites": [["In", "1a", 0, 0, 0], ["Ga", "1b", "1/3", "2/3", 0.3225], ["Te", "1c", "2/3", "1/3", 0.625]], "relaxed_in": "r²SCAN+rVV10", "before_relaxation": {"source": "a calculated one from the Alexandria database", "space_group": "P3m1", "cell": {"a": 4.386, "c": 5.198}, "sites": [["In", "1a", 0, 0, 0], ["Ga", "1b", "1/3", "2/3", 0.3331], ["Te", "1c", "2/3", "1/3", 0.6288]]}}, "values": {"formation_energy_eV_per_atom": -0.183, "energy_above_hull_meV_per_atom": 109, "cohesive_energy_eV_per_atom": 2.91, "band_gap_eV": 0.0, "states_at_fermi_level_per_eV_per_atom": 0.29, "unenhanced_sommerfeld_coefficient_mJ_per_K2_per_mol_of_atoms": 0.69, "density_g_per_cm3": 6.45, "volume_Å3_per_atom": 26.79, "magnetic_order": "none", "formation_energy_with_spin_orbit_eV_per_atom": -0.178, "band_gap_with_spin_orbit_eV": 0.0, "states_at_fermi_level_with_spin_orbit_per_eV_per_atom": 0.29, "dimensions_of_bonding": 3, "is_polar": true, "nearest_neighbours_Å": {"Ga–Te": 2.9, "In–Ga": 2.96}, "neighbours": {"In": "3 Ga at 2.96 Å and 3 Te at 3.13 Å", "Ga": "3 Te at 2.90 Å and 3 In at 2.96 Å", "Te": "3 Ga at 2.90 Å and 3 In at 3.13 Å [TeGa₃In₃ octahedron, angles 84 to 93°]"}, "lowest_mixture_of_other_formulas": [{"formula": "InTe", "space_group": "R3m", "share_of_atoms": 0.667, "formation_energy_eV_per_atom": -0.439, "structure_is_by_analogy": true}, {"formula": "Ga", "share_of_atoms": 0.333}], "energy_above_that_mixture_meV_per_atom": 109}, "notes_on_the_results": {"notes": ["Through its 3 Te, In shares edges with 3 Ga, and corners with 6 In (In–Te–In 84°) and 3 Ga. Through its 3 Te, Ga shares edges with 3 In, and corners with 3 In and 6 Ga (Ga–Te–Ga 93°).", "No moments survive from a start with parallel spins."]}, "run_times": {"relaxation_and_ground_state": ["The learned potential PET-MAD, first guess at the structure, which DFT may not use (3 atoms): 13 s on 4 vCPUs (Intel Xeon).", "r²SCAN+rVV10 single point, 3 runs (3 atoms): from 6 s (525 k-points, light settings) to 21 s (525 k-points, spin-polarised, light settings) on 4 vCPUs, summing to 35 s.", "r²SCAN+rVV10 relaxation, 2 runs (3 atoms): 7 s (525 k-points, 5 steps) and 46 s (3,159 k-points, 6 steps) on 4 vCPUs.", "r²SCAN+rVV10 single point with band energies (3 atoms, 800 k-points, bands at 330 k-points): 47 s on 4 vCPUs (AMD EPYC 7R43).", "r²SCAN+rVV10 single point with density of states (3 atoms, 2,112 k-points): 28 s on 4 vCPUs (Intel Xeon Platinum 8259CL).", "r²SCAN+rVV10+SOC single point with density of states (3 atoms, 2,112 k-points): 28 s on 4 vCPUs (AMD EPYC 9R45).", "Together these used 14 vCPU-minutes."]}}